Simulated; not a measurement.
{"formula": "BiRhS", "space_group": "P2_13", "property": "infrared spectrum", "method": {"name": "r²SCAN, from the harmonic vibrations at Γ and the Born charges", "program": "dft", "known_error": "In our tests of r²SCAN on 200 measured infrared and Raman lines of 41 crystals, half of the frequencies were within 1.6% and nine in ten within 7%, soft ones worst, but no intensity was compared with a measurement."}, "notes": ["By symmetry, the optical modes are 3A + 3E, seen in Raman spectra alone; and 8T, seen in both Raman and infrared spectra.", "The lines are at their harmonic, transverse frequencies. Stability away from Γ wasn't calculated. Intensities are areas, averaged over directions and for a mole of the formula as it's written. A relative one has the largest as 100, and is null where symmetry forbids the line. Only the main shares of the kinetic energy are given. A line with no motion named may still stretch bonds.", "The remaining notes are on the crystal's structure and ground state.", "The ground state's two gaps alone don't show whether spin–orbit coupling has inverted the bands.", "Without spin–orbit coupling, the gap in r²SCAN of a compound of Pb, Bi or Po can be far wider than the real one, as it is in PbTe and Bi₂Te₃.", "With spin–orbit coupling a gap in r²SCAN is usually too narrow, unless the bands are inverted, so it needn't be nearer the real one than the gap without."], "caution": "Some of these results are doubtful; see the notes after them.", "structure": {"cell": {"a": 6.183}, "sites": [["Bi", "4a", 0.3723, 0.3723, 0.3723], ["Rh", "4a", 0.0205, 0.0205, 0.0205], ["S", "4a", 0.6185, 0.6185, 0.6185]], "relaxed_in": "r²SCAN", "starting_structure": "a calculated one from the Materials Project"}, "values": {"infrared_active_lines": 8, "strongest_line_cm-1": 169, "its_intensity_km_per_mol": 345, "total_intensity_km_per_mol": 723, "highest_polar_longitudinal_frequency_cm-1": 312, "lines": [{"frequency_cm-1": 82, "symmetry": "A", "relative_intensity": null, "raman_active": true, "kinetic_energy": "Bi 90%"}, {"frequency_cm-1": 91, "symmetry": "T", "relative_intensity": 13, "raman_active": true, "kinetic_energy": "Bi 75%, Rh 20%"}, {"frequency_cm-1": 95, "symmetry": "E", "relative_intensity": null, "raman_active": true, "kinetic_energy": "Bi 79%, Rh 20%"}, {"frequency_cm-1": 119, "symmetry": "T", "relative_intensity": 0, "raman_active": true, "kinetic_energy": "Bi 92%"}, {"frequency_cm-1": 167, "symmetry": "A", "relative_intensity": null, "raman_active": true, "kinetic_energy": "Rh 92%"}, {"frequency_cm-1": 169, "symmetry": "T", "relative_intensity": 100, "raman_active": true, "kinetic_energy": "Rh 76%, Bi 17%"}, {"frequency_cm-1": 178, "symmetry": "T", "relative_intensity": 67, "raman_active": true, "kinetic_energy": "Rh 63%, Bi 29%"}, {"frequency_cm-1": 180, "symmetry": "E", "relative_intensity": null, "raman_active": true, "kinetic_energy": "Rh 68%, Bi 21%"}, {"frequency_cm-1": 192, "symmetry": "T", "relative_intensity": 11, "raman_active": true, "kinetic_energy": "Rh 76%, Bi 22%"}, {"frequency_cm-1": 266, "symmetry": "E", "relative_intensity": null, "raman_active": true, "kinetic_energy": "S 88%", "motion": "stretches Rh–S"}, {"frequency_cm-1": 277, "symmetry": "T", "relative_intensity": 2, "raman_active": true, "kinetic_energy": "S 90%", "motion": "stretches Rh–S"}, {"frequency_cm-1": 285, "symmetry": "T", "relative_intensity": 16, "raman_active": true, "kinetic_energy": "S 86%", "motion": "stretches Rh–S"}, {"frequency_cm-1": 295, "symmetry": "A", "relative_intensity": null, "raman_active": true, "kinetic_energy": "S 96%", "motion": "stretches Bi–S"}, {"frequency_cm-1": 312, "symmetry": "T", "relative_intensity": 0, "raman_active": true, "kinetic_energy": "S 92%", "motion": "stretches Bi–S"}]}, "ground_state": {"method": "r²SCAN", "program": "dft", "energy_above_hull_meV_per_atom": 0, "magnetic_order": "none"}, "notes_on_the_results": {"notes": ["The Born charges, as means over directions and each element's atoms, are 3.94 for Bi, −3.46 for Rh and −0.47 for S. A flat surface's strongest phonon polariton, at which the permittivity is −1, lies at 197 cm⁻¹.", "Spin–orbit coupling may invert the bands, and these values, which leave it out, could then be far off."]}, "run_times": {"this_property": ["r²SCAN DFPT Γ-point phonons, permittivity and Born charges with their ground state (12 atoms, 5×5×5 k-mesh, 5×5×5 k-mesh for the density and further k-points of its own for the field's response): 50 s on 16 vCPUs (AMD EPYC)."]}}